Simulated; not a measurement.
{"formula": "C24H28LiN8S4Sm", "space_group": "I-4", "property": "relaxed structure and formation energy", "method": {"name": "r²SCAN+rVV10", "program": "our DFT code", "known_error": "On molecular and organic crystals with hydrogen in our tests, none with a Hubbard U, it put 14 formation energies 0.1 eV per atom below their measured enthalpies, and made volumes 5% too small, on average. Its competing phases and elements may have used any of our builds. Put on one zero, their energies agreed within 0.13 meV per atom in nine of ten, but about one magnetic run in fifty ended in another state."}, "notes": ["The hull is built from a list of measured and predicted phases of these elements, in the same method. Most of those were relaxed by a learned potential and then loosely by DFT, which in a few left the potential's cell as it was.", "The formation energy leaves out zero-point energy, which matters with so much hydrogen.", "An organic compound can lie far above the hull and still keep, since its bonds change only over high barriers.", "The groups are judged by their atoms' distances, and leave out bonds to metals.", "A label such as C1 counts that element's sites, in the structure's order.", "Our list of phases has no other structure of this formula, so none was compared.", "Sm is calculated as trivalent, with its 4f electrons held in the core, so their moment and levels are left out. Its PAW file is pslibrary's, regenerated with an added f projector that was set by agreement with VASP.", "Holding 4f in the core leaves false steps in formation energy from one lanthanide to the next. The energy above the hull mostly cancels these steps. A frozen 4f shell overstates the lanthanides' contraction. In our r²SCAN tests against measured cells, insulators' volumes were typically 2% too large with Pr or Nd and 1 to 2% too small with Dy to Tm, against 0.5% too large with Y, La or Lu. Sm's empty 4f level may really lie below the conduction band, and narrow the gap.", "The gap in r²SCAN+rVV10 is usually too narrow, unless a real 4f level lies inside it."], "caution": "Some of these results are doubtful; see the notes after them.", "structure": {"cell": {"a": 10.582, "c": 12.701}, "sites": [["Li", "2a", 0, 0, 0], ["Sm", "2c", 0, 0.5, 0.25], ["C", "8g", 0.0296, 0.1517, 0.798], ["C", "8g", 0.0648, 0.1604, 0.6929], ["C", "8g", 0.099, 0.807, 0.8303], ["C", "8g", 0.081, 0.7717, 0.1603], ["C", "8g", 0.1103, 0.7793, 0.4492], ["C", "8g", 0.1166, 0.8169, 0.3366], ["N", "8g", 0.0794, 0.734, 0.2628], ["N", "8g", 0.1089, 0.1068, 0.8717], ["H", "8g", -0.001, 0.1954, 0.6348], ["H", "8g", 0.0233, 0.7269, 0.4643], ["H", "8g", 0.0994, 0.7043, 0.8399], ["H", "8g", 0.1275, 0.8465, 0.9057], ["H", "8g", 0.1685, 0.8309, 0.77], ["H", "8g", 0.1163, 0.8626, 0.4994], ["H", "8g", 0.1883, 0.7161, 0.4695], ["S", "8g", 0.0449, 0.6561, 0.0704]], "relaxed_in": "r²SCAN+rVV10", "before_relaxation": {"source": "a measured one from the Crystallography Open Database", "space_group": "I-4", "cell": {"a": 10.837, "c": 13.748}, "sites": [["Li", "2a", 0, 0, 0], ["Sm", "2c", 0, 0.5, 0.25], ["C", "8g", 0.0455, 0.1626, 0.7642], ["C", "8g", 0.0825, 0.1641, 0.6749], ["C", "8g", 0.0844, 0.8019, 0.7947], ["C", "8g", 0.1039, 0.7591, 0.1828], ["C", "8g", 0.1206, 0.7527, 0.4501], ["C", "8g", 0.124, 0.7987, 0.3458], ["N", "8g", 0.0959, 0.7181, 0.2753], ["N", "8g", 0.1212, 0.1347, 0.8412], ["H", "8g", 0.0296, 0.1921, 0.6244], ["H", "8g", 0.0349, 0.7379, 0.4695], ["H", "8g", 0.085, 0.716, 0.8171], ["H", "8g", 0.1118, 0.856, 0.8477], ["H", "8g", 0.1404, 0.8107, 0.7392], ["H", "8g", 0.1574, 0.8148, 0.493], ["H", "8g", 0.1675, 0.6756, 0.4551], ["S", "8g", 0.0697, 0.6573, 0.0922]]}}, "values": {"formation_energy_eV_per_atom": -0.178, "energy_above_hull_meV_per_atom": 163, "band_gap_eV": 2.62, "gap_is_direct": true, "least_direct_gap_eV": 2.62, "density_g_per_cm3": 1.67, "volume_Å3_per_atom": 10.77, "magnetic_order_without_4f_moments": "none", "covalent_groups_of_non_metals_per_formula_unit": {"C6H7N2S": 4}, "dimensions_of_bonding": 3, "is_polar": false, "nearest_neighbours_Å": {"C–H": 1.08, "C–N": 1.34, "C–S": 1.72, "Li–N": 2.29, "Sm–N": 2.62}, "neighbours": {"Li": "4 N at 2.29 Å [LiN₄, with angles of 89 and 120°]", "Sm": "4 N at 2.62 Å and 4 S at 2.86 Å", "C1 and C6": "1 N at 1.34 Å and 2 C at 1.39 to 1.49 Å", "C2": "1 H at 1.08 Å and 2 C at 1.39 Å (C–C–C 119°)", "C3 and C5": "3 H at 1.09 Å and 1 C at 1.49 Å", "C4": "2 N at 1.36 Å (124° apart) and 1 S at 1.72 Å", "N1": "2 C at 1.34 and 1.36 Å (118° apart) and 1 Sm at 2.62 Å", "N2": "2 C at 1.34 and 1.36 Å (116° apart) and 1 Li at 2.29 Å", "H1, H2, H3, H4, H5, H6 and H7": "1 C at 1.08 to 1.09 Å", "S": "1 C at 1.72 Å and 1 Sm at 2.86 Å"}, "lowest_mixture_of_other_formulas": [{"formula": "C", "share_of_atoms": 0.364}, {"formula": "(NH4)2S", "space_group": "Fm-3m", "share_of_atoms": 0.333, "formation_energy_eV_per_atom": -0.377, "structure_is_from": "OQMD"}, {"formula": "NH3", "space_group": "P2_13", "share_of_atoms": 0.242, "formation_energy_eV_per_atom": -0.365, "structure_is_from": "the Materials Project"}, {"formula": "LiSmS2", "space_group": "R-3m", "share_of_atoms": 0.061, "formation_energy_eV_per_atom": -2.088, "structure_is_from": "the Materials Project"}], "energy_above_that_mixture_meV_per_atom": 163}, "measured": ["The calculation began from the structure of COD 4063360 (Li et al., Organometallics, 2011, doi:10.1021/om100671s)."], "notes_on_the_results": {"notes": ["DFT reaches this structure both by itself and after a learned potential has taken the relaxation's first steps. No distortion of lower symmetry was looked for, except any that an order of spins or orbitals brings, so the crystal may be unstable against one.", "The crystal's relaxation moved far from the starting structure.", "Its volume ends 12% smaller and its cell's c ends 8% shorter than in the measured structure from which it began, which is beyond the usual error.", "The crystal's strongest bonds, judged by their lengths, formed separate groups or atoms before its relaxation, and now form a three-dimensional network. A bond that joins them, Li–N, has shortened from 2.94 to 2.29 Å.", "The formation energy is relative to bcc Li, rhombohedral Sm, graphite, N₂ molecules, H₂ molecules and orthorhombic S₈.", "No moments survive from a start with parallel spins.", "The band gap is direct, at the zone-boundary point k = (0.5, 0.5, 0). Here k is in the reciprocal axes of the conventional cell."]}, "run_times": {"relaxation_and_ground_state": ["The learned potential PET-OMat, first guess at the structure, which DFT may not use (66 atoms): 23 s on 4 vCPUs (Intel Xeon).", "Our DFT code, r²SCAN+rVV10 single point, 3 runs (66 atoms): from 16 s (16 k-points, spin-polarised) to 19 s (4×4×4 k-mesh) on 16 vCPUs (AMD EPYC), summing to 53 s.", "Our DFT code, r²SCAN+rVV10 relaxation, 3 runs (66 atoms): from 12 s (2×2×2 k-mesh, 2 steps) to 26 s (16 k-points, 10 steps) on 16 vCPUs (AMD EPYC), summing to 57 s.", "Our DFT code, r²SCAN+rVV10 single point with band energies, 2 runs (66 atoms, 16 k-points): 19 s (bands at 16 k-points) and 21 s (bands at 29 k-points) on 16 vCPUs (AMD EPYC).", "Together these used 42 vCPU-minutes."]}}